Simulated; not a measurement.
{"formula": "Ag2ScAlTe4", "space_group": "I-4", "property": "lattice thermal conductivity", "of": {"temperature_K": 300}, "method": {"name": "the phonons' Boltzmann equation with three-phonon, four-phonon and isotope scattering, and wave-like tunnelling between branches, on forces from r²SCAN+rVV10", "program": "The DFT code, phono3py 4.13 and FourPhonon 1.3, with our own scripts for the force constants", "known_error": "In our test of r²SCAN near 300 K on 7 crystals with such strongly damped phonons, it was typically a factor of 1.4 from the measured value, and mostly too low."}, "notes": ["The crystal is taken as perfectly ordered, and any mixing of its elements on one kind of site, as in a solid solution, would usually lower the conductivity, and greatly if their masses differ widely.", "The conductivity is a mean over directions, for the perfect lattice as it is at 0 K, whether or not that survives to this temperature.", "The force constants were fitted to the forces in 178 randomly displaced supercells, with Born charges found by perturbation theory with r²SCAN.", "The strongest bonds set the cubic forces' share, which says little of a loosely held atom.", "The carriers' medians are weighted by the heat that each mode carries, and that of the free path needn't be the product of the other two. These medians follow whichever modes still carry the heat, so more scattering can raise them.", "Branches are counted from the lowest at each wavevector.", "The phonons' mesh has 1,210 wavevectors, and a listed mode's share of the heat is that of all its equivalent wavevectors together. The modes nearest Γ also stand for the longer waves that the mesh misses, so their shares, and those of the lowest frequencies, depend on the mesh. The four-phonon rates are sampled at random, so the lifetime and share of a mode that is scattered mostly that way can be far off.", "Tunnelling between branches is in the conductivity, and is left out of the shares of the heat and of the medians.", "An element's sites are numbered in the order in which the structure lists them.", "Wavevectors q are in the reciprocal axes of the conventional cell.", "The values leave out spin–orbit coupling.", "The remaining notes are on the crystal's structure and ground state.", "r²SCAN+rVV10 puts Cu's and Ag's filled d levels too high, so such a compound's gap is typically 0.6 to 1.1 eV too narrow, and can close."], "caution": "Some of these results are doubtful; see the notes after them.", "structure": {"cell": {"a": 6.351, "c": 12.629}, "sites": [["Ag", "2a", 0, 0, 0], ["Ag", "2c", 0, 0.5, 0.25], ["Sc", "2b", 0, 0, 0.5], ["Al", "2d", 0, 0.5, 0.75], ["Te", "8g", 0.2386, 0.2623, 0.63]], "relaxed_in": "r²SCAN+rVV10", "starting_structure": "a calculated one from the Alexandria database"}, "values": {"conductivity_W_per_m_K": 0.65, "conductivity_by_axis_W_per_m_K": {"a": 0.66, "b": 0.66, "c": 0.63}, "isotopically_pure_conductivity_W_per_m_K": 0.65, "conductivity_in_100_nm_grains_W_per_m_K": 0.49, "conductivity_by_axis_within_one_100_nm_grain_W_per_m_K": {"a": 0.51, "b": 0.51, "c": 0.47}, "frequency_below_which_heat_is_carried_in_100_nm_grains_cm-1": {"50%": 30, "90%": 83}, "percent_of_heat_by_the_lowest_three_branches_in_100_nm_grains": 50, "lattice_thermal_diffusivity_mm2_per_s": 0.52, "isochoric_heat_capacity_MJ_per_m3_K": 1.24, "heat_carriers": {"median_free_path_nm": 21, "median_speed_km_per_s": 1.3, "median_lifetime_ps": 15, "percent_of_heat_capacity_that_carries_half_the_heat": 0.66}, "frequency_below_which_heat_is_carried_cm-1": {"50%": 18, "90%": 77}, "percent_of_heat_by_frequency_cm-1": {"0 to 10": 18, "10 to 20": 36, "20 to 30": 8, "30 to 40": 11, "40 to 50": 7, "50 to 60": 4, "60 to 70": 4, "70 to 80": 5, "80 to 90": 3, "90 to 100": 2, "over 100": 4}, "percent_of_heat_by_branch": {"1": 24, "2": 27, "3": 12, "4": 3, "5": 10, "6": 4, "7 to 24": 21}, "modes_that_carry_the_most_heat": [{"branch": 1, "at": "q = (1/11, 0, 0)", "equivalent_wavevectors": 4, "frequency_cm-1": 7, "speed_km_per_s": 1.4, "lifetime_ps": 140, "percent_of_heat": 4.5}, {"branch": 2, "at": "q = (1/11, 0, 0)", "equivalent_wavevectors": 4, "frequency_cm-1": 7, "speed_km_per_s": 1.5, "lifetime_ps": 110, "percent_of_heat": 4.1}, {"branch": 2, "at": "q = (1/11, 0, 1/5)", "equivalent_wavevectors": 8, "frequency_cm-1": 12, "speed_km_per_s": 1.5, "lifetime_ps": 55, "percent_of_heat": 4.0}, {"branch": 3, "at": "q = (1/11, 0, 0)", "equivalent_wavevectors": 4, "frequency_cm-1": 15, "speed_km_per_s": 3.1, "lifetime_ps": 24, "percent_of_heat": 4.0}, {"branch": 3, "at": "q = (0, 0, 1/5)", "equivalent_wavevectors": 2, "frequency_cm-1": 18, "speed_km_per_s": 3.2, "lifetime_ps": 39, "percent_of_heat": 3.9}, {"branch": 1, "at": "q = (1/11, 0, 1/5)", "equivalent_wavevectors": 8, "frequency_cm-1": 8, "speed_km_per_s": 1.1, "lifetime_ps": 96, "percent_of_heat": 3.4}, {"branch": 2, "at": "q = (1/11, 1/11, 1/5)", "equivalent_wavevectors": 8, "frequency_cm-1": 11, "speed_km_per_s": 1.2, "lifetime_ps": 64, "percent_of_heat": 2.5}, {"branch": 2, "at": "q = (1/11, 1/11, 0)", "equivalent_wavevectors": 4, "frequency_cm-1": 11, "speed_km_per_s": 1.5, "lifetime_ps": 64, "percent_of_heat": 2.2}], "heat_capacity_weighted_anharmonic_linewidth_percent_of_frequency": 5.0, "cubic_forces_at_classical_thermal_displacements_percent_of_harmonic": 24, "four_phonon_percent_of_heat_carrying_phonons_scattering": 31, "tunnelling_percent_of_conductivity": 14}, "ground_state": {"method": "r²SCAN+rVV10", "program": "dft", "energy_above_hull_meV_per_atom": 100, "magnetic_order": "none"}, "notes_on_the_results": {"notes": ["The conductivity would be 50% higher without four-phonon scattering, and unchanged in the relaxation-time approximation.", "Our own correction for the longest sound waves, which phono3py's mesh samples poorly, gives 12% of the conductivity.", "The grains' walls are taken to scatter every phonon. The conductivity in grains includes 0.09 W/(m K) of tunnelling, which was calculated again with the walls' scattering added to the modes' widths. The values by axis within one grain include tunnelling.", "Tunnelling isn't calculated again for the mean values without four-phonon scattering and with one isotope of each element, but is held at 0.09 W/(m K).", "By the fitted force constants, the lowest optical mode at Γ is 26 cm⁻¹, moving the atoms mostly perpendicular to c, with 52% of its kinetic energy on Ag (29% on Ag2 and 23% on Ag1) and 45% on Te; and the lowest mode of the waves that double the cell, at q = (1/2, 0, 1/2), is 21 cm⁻¹, with 52% of its kinetic energy on Ag (29% on Ag2 and 23% on Ag1) and 47% on Te. Under 40 cm⁻¹ the fit can be off by tens of cm⁻¹, and can hide a weak instability. A mode can be low because its atoms are heavy, so these shares needn't show which atom is held most loosely.", "At 300 K its phonons are strongly damped. Heat then also shifts their frequencies, which is left out, and can change the value by a third or more.", "A separate calculation of its harmonic spectrum, by frozen waves, found no imaginary mode at its own wavevectors."]}, "run_times": {"this_property": ["Drawing of randomly displaced supercells: 1 s on 4 vCPUs (Intel Xeon).", "r²SCAN+rVV10 single point, 162 runs: from 8 s (24 atoms, 12 k-points) to 53 s (40 atoms, 16 k-points) on 16 vCPUs, summing to 49 min.", "r²SCAN+rVV10 single point, 20 runs (24 atoms, 9 k-points): 28 to 40 s each on 4 vCPUs (Intel Xeon), summing to 11 min.", "r²SCAN DFPT permittivity and Born charges with their ground state (8 atoms, 75 k-points, further k-points of its own for the field's response): 23 s on 16 vCPUs (Intel Xeon).", "phono3py and FourPhonon, phonon Boltzmann transport with three-phonon scattering and randomly sampled four-phonon processes, after a fit of force constants to given forces (8 atoms, 1,210 three-phonon q-points): 4.3 min on 16 vCPUs (AMD EPYC).", "Together these used 15 vCPU-hours."]}}